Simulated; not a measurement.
{"formula": "Ag3MnO4", "space_group": "C2/c", "property": "magnetocrystalline anisotropy and orbital moments", "method": {"name": "r²SCAN with spin–orbit coupling, in the projected form, by second variation", "program": "dft", "known_error": "Our tests hardly cover such a crystal, and so don't give its error. r²SCAN has no unique form for spins that can tilt. On 60 random magnets with small cells, in the DFT code but with older PAW data and coarser k-meshes, the spin–orbit part in its multicollinear form, which we trust less, differed from the projected form's by a median of 21%, and had the other sign for 6. In the projected form, second variation came within 10% of self-consistent runs for 56 of the 58 of those that had both."}, "notes": ["These values belong to the calculated collinear order, which may well not be the real one, and another order would have others.", "The anisotropy field is 2K/M, the magnetic hardness is √(K/μ₀M²), and the bound on the energy product is for a coercivity as large as that field.", "The anisotropy is for 0 K, and includes the dipolar energy. We haven't tested the orbital moments against measurements.", "An element's sites are numbered as they come in the structure.", "The remaining notes are on the crystal's structure and ground state.", "In our tests on oxides, the gap in r²SCAN with a U missed measured ones by 0.5 eV on average, and was about as often too wide as too narrow.", "r²SCAN+U can choose the wrong magnetic order, or give one to a crystal that really has none."], "caution": "Some of these results are doubtful; see the notes after them.", "structure": {"cell": {"a": 10.216, "b": 4.908, "c": 10.24, "beta": 117.31}, "sites": [["Ag", "4a", 0, 0, 0], ["Ag", "8f", 0.2339, 0.451, 0.0924], ["Mn", "4e", 0, 0.5231, 0.25], ["O", "8f", 0.0889, 0.3128, 0.399], ["O", "8f", 0.1236, 0.2866, 0.72]], "relaxed_in": "r²SCAN+U (U = 1.7 eV on Mn)", "starting_structure": "a guess, made by putting other elements into another crystal's structure, and relaxing or resizing it with learned potentials"}, "values": {"anisotropy_constant_MJ_per_m3": 0.12, "anisotropy_energy_meV_per_magnetic_atom": 0.087, "easy_axis": "[1 0 0.17]", "hard_axis": "[0.32 0 1]", "direction_is_clear_of_the_known_error": null, "anisotropy_field_T": 1.5, "magnetic_hardness_parameter": 1.91, "bound_on_the_energy_product_kJ_per_m3": 8, "spin_magnetisation_T": 0.2, "orbital_moments_μB": {"spins along [1 0 0.17]": {"Mn": -0.026, "O1": 0.004}, "spins along b": {"Mn": -0.019, "O1": 0.001}}}, "ground_state": {"method": "r²SCAN+U", "program": "dft", "energy_above_hull_meV_per_atom": 128, "magnetic_order": "ferromagnetic", "kind_of_order_is_decided_in_this_method": false}, "notes_on_the_results": {"notes": ["These values may be far off, even in sign, since it is an insulator whose Mn has 2 of one spin's d orbitals, and none of the other's, over 80% full.", "Spin–orbit coupling is added to the collinear state by second variation. In r²SCAN the spin moments within atomic spheres are Mn 1.51, O1 0.04 μB. This calculation leaves out the U, so its moments and gap differ from the ground state's. Without spin–orbit coupling, and on a rough k-mesh, the gap is about 0.5 eV.", "The easiest direction comes out as [1 0 0.17]. Spins along b cost 0.087 meV per magnetic atom more, and along [0.32 0 1], the hardest, 0.106. The barrier between the first two is K = 0.122 MJ/m³. In our tests on insulators semilocal functionals have missed by as much as this K, so which direction is easiest is in some doubt.", "In meV per magnetic atom, the energy along b less that along [1 0 0.17] is made of +0.088 from spin–orbit coupling in second variation and −0.001 from the dipolar fields between the atoms (without a sample's shape). Half the change in each element's spin–orbit energy is Ag +0.036, Mn +0.055, O −0.004. That splits what two elements cause together equally between them, and would add up to the first part if second order were exact.", "Orbital moments are means over a site's atoms, projected on orthogonalised (Löwdin) atomic orbitals, in second variation, and positive where parallel to the atom's spin.", "The dipolar part is summed over the spin density of the run without spin–orbit coupling. It leaves out each atom's field on itself, taking an atom to be all the points that lie nearest to it.", "In its projected form, r²SCAN sees the spin density only along the direction that is being tested, so a tilt of the spins away from that direction has no exchange field.", "The finest k-mesh has 512 points, with a smearing of 0.05 eV. The directions are compared by their free energies at that smearing. The PAW data and the cutoff, of 594 eV, are the defaults of the DFT code.", "The remaining notes are on the crystal's structure and ground state.", "The magnetic order is undecided, since the lowest states are too close to rank with confidence.", "The gap depends on the order: in r²SCAN+U and on the same k-points, another state, with opposed spins and no net moment, has a gap that is 0.36 eV wider."]}, "run_times": {"this_property": ["r²SCAN single point (16 atoms, 64 k-points, spin-polarised): 31 s on 4 vCPUs (Intel Xeon).", "NumPy and SciPy, dipolar sum over the spin density: 14 s on 4 vCPUs (Intel Xeon).", "r²SCAN single point with force-theorem magnetic anisotropy, continued from the converged state, 2 runs (16 atoms, 64 k-points, spin-polarised): 91 s and 4.6 min (512-point k-mesh for the non-self-consistent bands) on 4 vCPUs (Intel Xeon).", "Together these used 28 vCPU-minutes."]}}